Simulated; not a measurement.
{"formula": "Y5ScAs6", "space_group": "C2/m", "property": "relaxed structure and formation energy", "method": {"name": "r²SCAN", "program": "dft", "known_error": "On compounds other than oxides and halides in our tests, it missed measured formation enthalpies by 0.06 eV per atom and volumes by 1.6% on average. Its competing phases and elements may have used any of our builds. Put on one zero, their energies agreed within 0.13 meV per atom in nine of ten, but about one magnetic run in fifty ended in another state."}, "notes": ["A learned potential took the relaxation's first steps, and DFT finished it. No distortion of lower symmetry was looked for, except any that an order of spins or orbitals brings, so the crystal may be unstable against one.", "The hull is built from a list of measured and predicted phases of these elements, in the same method. Most of those were relaxed by a learned potential and then loosely by DFT, which in a few left the potential's cell as it was.", "In our tests the cohesive energies of 22 transition metals missed by 0.4 eV per atom on average, and a compound carries its elements' errors in proportion.", "The states at the Fermi level are averaged over about 0.1 eV.", "A label such as Y1 counts that element's sites, in the structure's order.", "Our list of phases has no other structure of this formula, so none was compared."], "values": {"formation_energy_eV_per_atom": -1.764, "energy_above_hull_meV_per_atom": 15, "cohesive_energy_eV_per_atom": 5.25, "band_gap_eV": 0.0, "states_at_fermi_level_per_eV_per_atom": 0.08, "unenhanced_sommerfeld_coefficient_mJ_per_K2_per_mol_of_atoms": 0.19, "density_g_per_cm3": 5.41, "volume_Å3_per_atom": 24.03, "magnetic_order": "none", "dimensions_of_bonding": 3, "is_polar": false, "nearest_neighbours_Å": {"Sc–As": 2.82, "Y–As": 2.88}, "neighbours": {"Y1": "6 As (4 at 2.88 and 2 at 2.95 Å) [YAs₆ octahedron]", "Y2": "6 As (2 at 2.88, 2 at 2.89 and 2 at 2.94 Å) [YAs₆ octahedron]", "Y3": "6 As at 2.89 Å [YAs₆ octahedron]", "Sc": "6 As at 2.82 Å [ScAs₆ octahedron]", "As1": "1 Sc at 2.82 Å and 5 Y (4 at 2.89 and 1 at 2.95 Å)", "As2": "1 Sc at 2.82 Å and 5 Y (2 at 2.88, 2 at 2.89 and 1 at 2.94 Å)"}, "lowest_mixture_of_other_formulas": [{"formula": "YAs", "space_group": "Fm-3m", "share_of_atoms": 0.833, "formation_energy_eV_per_atom": -1.816, "structure_is_from": "the Materials Project"}, {"formula": "ScAs", "space_group": "Fm-3m", "share_of_atoms": 0.167, "formation_energy_eV_per_atom": -1.593, "structure_is_from": "the Materials Project"}], "energy_above_that_mixture_meV_per_atom": 15}, "structure": {"cell": {"a": 7.069, "b": 12.244, "c": 7.068, "beta": 109.49}, "sites": [["Y", "2a", 0, 0, 0], ["Y", "4g", 0, 0.3319, 0], ["Y", "4h", 0, 0.1662, 0.5], ["Sc", "2d", 0, 0.5, 0.5], ["As", "4i", 0.2565, 0, 0.7458], ["As", "8j", 0.2444, 0.3371, 0.7449]], "relaxed_in": "r²SCAN", "before_relaxation": {"source": "a calculated one from the Alexandria database", "space_group": "C2/m", "cell": {"a": 7.082, "b": 12.261, "c": 7.079, "beta": 109.5}, "sites": [["Y", "2a", 0, 0, 0], ["Y", "4g", 0, 0.3315, 0], ["Y", "4h", 0, 0.1661, 0.5], ["Sc", "2d", 0, 0.5, 0.5], ["As", "4i", 0.2567, 0, 0.7459], ["As", "8j", 0.2441, 0.3372, 0.7445]]}}, "notes_on_the_results": {"notes": ["Through their 6 As, Y1 and Y2 each share edges with 10 Y and 2 Sc, and corners with 4 Y (Y–As–Y 177°) and 2 Sc. Through its 6 As, Y3 shares edges with 9 Y and 3 Sc, and corners with 6 Y (Y–As–Y 177°). Through its 6 As, Sc shares edges with 12 Y, and corners with 6 Y.", "The formation energy is relative to hcp Y (ferromagnetic in r²SCAN, unlike the real metal; the moments lower that metal by about 40 meV per Y atom), hcp Sc (ferromagnetic in r²SCAN, unlike the real metal; the moments lower that metal by about 40 meV per Sc atom) and black As (not its usual form).", "The relaxed crystal is itself among the listed phases, one from Alexandria.", "No lower state came from starting with parallel spins.", "It has no gap, as the valence and conduction bands overlap, by at least 0.64 eV."]}, "run_times": {"relaxation_and_ground_state": ["The learned potential PET-MAD, first guess at the structure, which DFT may not use (12 atoms): 13 s on 4 vCPUs (AMD EPYC).", "r²SCAN single point, 2 runs (12 atoms): 17 s (36 k-points, spin-polarised) and 19 s (5×5×5 k-mesh, light settings) on 4 vCPUs (AMD EPYC).", "r²SCAN single point, 3 runs (12 atoms): from 9 s (5×5×5 k-mesh, spin-polarised, light settings) to 13 s (288 k-points) on 16 vCPUs (AMD EPYC), summing to 31 s.", "r²SCAN relaxation (12 atoms, 135 k-points, 4 steps): 12 s on 16 vCPUs (AMD EPYC).", "r²SCAN single point with band energies, 2 runs (12 atoms, 180 k-points): 10 s (bands at 17 k-points) and 16 s (bands at 222 k-points) on 16 vCPUs (AMD EPYC).", "Together these used 22 vCPU-minutes."]}}